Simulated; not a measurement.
{"formula": "BaPd2Sb2", "space_group": "I4/mmm", "property": "surface energy and work function", "of": {"face": "(1 0 3)", "termination": "Pd, with Sb at 0.45 Å beneath it as cut"}, "method": {"name": "r²SCAN+rVV10 on a slab", "program": "dft", "known_error": "In our r²SCAN tests, work functions were 0.2 eV too low on average and up to 0.7 (37 faces of 16 crystals), and five elements' mean surface energies within 21% of measurement; compounds' are untested."}, "notes": ["The surface stress is rough: in our test on one face of a metal, it went from 0.8 to 1.9 N/m with the mesh and the thickness.", "The cut breaks 14.2 Ba–Pd (3.63 Å), 9.5 Ba–Sb (3.65 Å), 4.7 Pd–Sb (2.68 Å) and 2.4 Sb–Sb (2.98 Å) bonds per nm², for the two new faces together.", "The slab is bare and stoichiometric. A learned potential (PET-OMat) chose its cut and starting positions, from which r²SCAN+rVV10 relaxed it, with its middle held. A reconstruction may have been missed, and no other thickness was tried.", "The values leave out spin–orbit coupling."], "caution": "Some of these results are doubtful; see the notes after them.", "values": {"surface_energy_J_per_m2": 0.71, "work_function_eV": 3.71, "tensile_surface_stress_averaged_over_directions_N_per_m": 0.1, "outer_atoms_move_out_from_slab_middle_A": {"Pd": -0.61}}, "structure": {"cell": {"a": 4.715, "c": 11.056}, "sites": [["Ba", "2a", 0, 0, 0], ["Pd", "4d", 0, 0.5, 0.25], ["Sb", "4e", 0, 0, 0.3653]], "relaxed_in": "r²SCAN+rVV10", "starting_structure": "a calculated one from the Materials Project", "slab": {"atoms": 25, "thickness_A": 14.5, "surface_cell": {"a": 4.71, "b": 9.28, "gamma": 104.7}}}, "ground_state": {"method": "r²SCAN+rVV10", "program": "dft", "energy_above_hull_meV_per_atom": 12, "magnetic_order": "none"}, "notes_on_the_results": {"notes": ["Relaxed in a learned potential, the crystal itself gains a little by distorting, which may have lowered this surface energy by up to 0.03 J/m².", "The remaining notes are on the crystal's structure and ground state.", "The crystal lies 12 meV per atom above another structure of this formula, one from the Materials Project in space group P4/nmm."]}, "run_times": {"this_property": ["The learned potential PET-OMat, first guess at the structure, which DFT may not use (5 atoms): 8 s on 4 vCPUs (AMD EPYC).", "The learned potential PET-OMat, screening and relaxations of candidate slabs, 3 runs (at most 112 atoms): from 51 s (1 face) to 2.8 min (12 faces) on 16 vCPUs, summing to 4.6 min.", "r²SCAN+rVV10 relaxation in a fixed cell, 5 runs (cell with vacuum): from 31 s (20 atoms, 64 k-points, 4 steps) to 2.3 min (40 atoms, 24 k-points, 6 steps) on 16 vCPUs, summing to 7.2 min.", "r²SCAN+rVV10 single point, 7 runs: from 43 s (15 atoms, 144 k-points, cell with vacuum) to 3.0 min (40 atoms, 54 k-points, cell with vacuum) on 16 vCPUs (Intel Xeon), summing to 9.9 min.", "r²SCAN+rVV10 single point, 3 runs (5 atoms): from 36 s (12×12×12 k-mesh) to 2.2 min (2,160 k-points) on 4 vCPUs (Intel Xeon), summing to 4.9 min.", "Together these used 6.1 vCPU-hours.", "These runs were for 5 cuts of its faces together."]}}